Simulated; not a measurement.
{"material": "amorphous W₃₃Te₆₇ oxide", "family": "optical oxide films and glasses", "design": {"base": "Te", "second": "W", "second_percent": 33, "third": null, "third_percent": 0, "fourth": null, "fourth_percent": 0}, "nominal_atomic_percent": {"O": 69.97, "Te": 20.12, "W": 9.91}, "method": "One cell of this glass, which learned potentials quenched from the melt and DFT then relaxed. One cell's values scatter about the glass's. Springs kept the hot anions from pairing. So fast a quench leaves more disorder than a real glass has, and the composition may really crystallise or unmix. VASP then calculated the cells in r²SCAN+rVV10 at one k-point, without spin. A cell counts as relaxed if no force is over 0.15 eV/Å. A learned potential proposes how the ions follow a strain or a field, and directions in which it slides are pinned. That can leave one cell's modulus a fifth too high. The moduli are Voigt's averages, an upper bound. Neighbours are counted within 1.32 times the cation's usual distance to its three nearest anions, and their means are over the cations. The mean bond length averages each kind of bond's median. The formation energy is from the elements' crystals and molecules, whose runs had their own cutoff and k-meshes, with no correction. The electrons' responses are plain r²SCAN's. The spectrum is of independent electrons on a finer mesh, with the empty bands raised by HSE06's shift. Tauc's line is fitted where α is 30,000 to 200,000 per cm, and no gap is given where it ends well below the cells' lowest transitions. The index is at 633 nm, from ε∞ in a finite field, with that spectrum's dispersion.", "check_against_measurements": {"summary": "Against measurements on dense films and bulk glasses of oxides and oxynitrides, this method's mean error, and its root-mean-square error in a change, were: density 1% low and 5% (45 cases); Young's modulus 18% low and 21% (29 cases); index 1% high and 3% (34 cases); dielectric constant κ 3% low and 37% (76 cases); Tauc gap 13% low and 23% (31 cases, and 1 with no value). Over amorphous materials of all sorts, they were 1% high and 2% for 50 bond lengths, and 1% high and 13% for 53 coordination numbers. No formation energy or thermal conductivity was compared.", "properties": {"density": {"bar": "met", "least_change_taken_as_resolved": "12%"}, "Young's modulus": {"bar": "missed, with an error in a change of 21% (23% among films), against a bar of 11% and 64% for predicting no change", "least_change_taken_as_resolved": "26%"}, "refractive index": {"bar": "missed, with an error in a change of 4.1% among films, against a bar of 3.5% and 19% for predicting no change", "least_change_taken_as_resolved": "7%"}, "dielectric constant κ": {"bar": "missed, with an error in a change of 37% (45% among films), against a bar of 15% and 90% for predicting no change", "least_change_taken_as_resolved": "57%"}, "Tauc gap": {"bar": "missed, with an error in a change of 23%, against a bar of 9% and 39% for predicting no change", "least_change_taken_as_resolved": "26%"}, "mean bond length": {"bar": "missed, with an error in a change of 2.7% among films, against a bar of 2% and 22% for predicting no change", "least_change_taken_as_resolved": "4%"}, "mean coordination number": {"bar": "missed, with an error in a change of 13% (15% among films), against a bar of 10% and 69% for predicting no change", "least_change_taken_as_resolved": "17%"}}}, "atoms_in_the_cell": {"O": 70, "Te": 20, "W": 10}, "density_g_per_cm3": 5.842, "youngs_modulus_gpa": 41.4, "mean_coordination": 4.567, "mean_bond_length_angstrom": 1.927, "formation_energy_ev_per_atom": -1.547, "static_dielectric_constant": 23.607, "refractive_index": 2.147, "tauc_gap_ev": 3.42, "bulk_modulus_gpa": 35.014, "shear_modulus_gpa": 15.887, "electronic_dielectric_constant": 4.331, "hse06_gap_between_levels_at_gamma_ev": 3.648, "failures": [], "structure_from_the_learned_potential": {"cubic_cell_side_angstrom": 11.553, "positions_angstrom": {"O": [[5.916, 7.597, 0.935], [7.171, 8.63, 3.314], [3.215, 9.794, 3.977], [11.174, 0.806, 3.876], [0.514, 7.759, 4.763], [7.114, 7.649, 6.05], [1.365, 11.161, 5.743], [8.804, 2.115, 3.624], [8.952, 0.319, 1.354], [7.759, 9.66, 7.685], [9.698, 3.757, 5.488], [4.928, 7.013, 3.533], [0.191, 7.708, 1.971], [3.462, 1.064, 3.211], [10.196, 5.234, 9.75], [6.476, 1.833, 1.92], [10.89, 3.604, 2.856], [4.687, 1.307, 7.906], [10.047, 0.938, 10.747], [2.787, 0.408, 0.492], [9.477, 6.942, 3.06], [7.146, 2.317, 9.127], [0.724, 10.086, 8.234], [6.442, 3.562, 4.067], [8.003, 4.651, 11.516], [10.019, 1.298, 5.981], [10.07, 10.111, 9.416], [9.591, 6.513, 5.603], [4.532, 3.888, 8.48], [4.032, 4.457, 3.452], [2.953, 8.836, 7.557], [9.189, 9.006, 4.86], [5.139, 9.965, 6.703], [2.694, 4.48, 6.358], [5.577, 8.408, 9.004], [1.642, 5.42, 3.142], [3.67, 6.615, 8.434], [11.16, 7.572, 8.732], [10.581, 5.617, 0.986], [7.304, 5.989, 3.92], [6.056, 5.01, 1.737], [1.739, 8.686, 10.362], [8.291, 7.443, 9.37], [6.977, 0.684, 6.47], [3.085, 10.851, 9.575], [0.366, 5.662, 6.561], [5.738, 5.744, 10.511], [0.635, 3.026, 5.16], [0.562, 10.903, 10.772], [7.989, 4.803, 8.598], [0.425, 10.015, 3.363], [8.885, 0.459, 8.2], [9.419, 9.262, 1.844], [4.867, 1.833, 10.806], [1.348, 4.045, 0.83], [6.543, 10.282, 1.5], [3.382, 5.954, 1.106], [1.764, 4.593, 8.923], [8.347, 7.079, 0.574], [8.206, 11.133, 3.88], [6.223, 11.156, 9.618], [5.26, 5.323, 5.792], [4.235, 9.63, 0.137], [1.834, 9.589, 1.334], [3.632, 2.976, 1.342], [0.226, 1.662, 1.158], [9.891, 2.819, 8.326], [5.584, 11.119, 4.332], [10.683, 8.293, 11.264], [2.387, 2.195, 7.331]], "Te": [[3.48, 5.155, 9.55], [3.996, 3.066, 6.798], [6.849, 10.478, 5.816], [4.702, 8.043, 7.323], [11.297, 6.035, 4.792], [7.312, 9.231, 9.402], [7.591, 3.151, 2.607], [8.555, 2.005, 7.028], [10.968, 0.025, 0.73], [3.72, 11.431, 4.684], [5.442, 8.621, 2.431], [8.882, 3.705, 9.891], [11.249, 10.795, 4.977], [10.625, 0.354, 9.0], [1.566, 8.507, 3.03], [4.388, 1.275, 1.412], [1.035, 3.828, 7.148], [2.459, 10.698, 7.77], [9.386, 6.297, 8.34], [11.106, 3.602, 0.974]], "W": [[6.726, 5.934, 0.378], [5.585, 5.33, 4.099], [8.168, 10.501, 2.254], [9.996, 7.284, 1.389], [2.789, 4.658, 2.052], [8.262, 7.533, 4.731], [10.547, 2.572, 4.481], [2.664, 10.244, 11.379], [0.015, 8.898, 9.832], [5.713, 1.267, 9.368]]}}, "structure_relaxed_by_dft": {"cubic_cell_side_angstrom": 11.613, "positions_angstrom": {"O": [[5.998, 7.621, 0.996], [7.241, 8.645, 3.345], [3.175, 9.872, 3.974], [11.19, 0.755, 3.964], [0.596, 7.737, 4.694], [7.303, 7.675, 6.1], [1.383, 11.202, 5.765], [8.869, 2.092, 3.541], [8.906, 0.285, 1.295], [7.769, 9.78, 7.732], [9.668, 3.695, 5.497], [5.067, 7.001, 3.617], [0.19, 7.73, 1.929], [3.471, 1.039, 3.26], [10.216, 5.404, 9.707], [6.439, 1.798, 1.988], [10.96, 3.586, 2.876], [4.826, 1.386, 8.127], [10.073, 0.982, 10.765], [2.791, 0.443, 0.463], [9.521, 7.004, 3.003], [7.25, 2.481, 9.402], [0.748, 10.152, 8.282], [6.583, 3.552, 4.071], [7.933, 4.633, 11.425], [9.962, 1.287, 6.003], [10.082, 10.216, 9.447], [9.751, 6.531, 5.546], [4.471, 3.943, 8.605], [4.154, 4.469, 3.544], [3.016, 8.924, 7.607], [9.342, 9.053, 4.813], [5.174, 10.084, 6.728], [2.758, 4.398, 6.332], [5.596, 8.554, 9.022], [1.706, 5.345, 3.322], [3.809, 6.651, 8.355], [11.172, 7.691, 8.701], [10.648, 5.61, 0.978], [7.45, 5.979, 3.984], [6.157, 5.024, 1.761], [1.67, 8.746, 10.442], [8.25, 7.502, 9.364], [6.997, 0.727, 6.397], [3.09, 10.843, 9.66], [0.463, 5.632, 6.433], [5.643, 5.815, 10.611], [0.58, 2.998, 5.193], [0.526, 11.003, 10.792], [8.062, 4.851, 8.591], [0.336, 10.026, 3.425], [8.832, 0.544, 8.265], [9.434, 9.277, 1.764], [4.925, 1.906, 11.019], [1.39, 4.022, 0.968], [6.53, 10.276, 1.535], [3.411, 5.94, 1.249], [1.762, 4.767, 8.832], [8.395, 7.027, 0.52], [8.253, 11.16, 3.853], [6.363, 11.326, 9.856], [5.436, 5.299, 5.885], [4.101, 9.622, 0.292], [1.62, 9.775, 1.328], [3.679, 2.949, 1.477], [0.164, 1.614, 1.166], [9.919, 2.84, 8.303], [5.588, 11.093, 4.32], [10.676, 8.332, 11.269], [2.438, 2.186, 7.436]], "Te": [[3.443, 5.295, 9.549], [4.048, 3.037, 6.933], [6.868, 10.574, 5.811], [4.753, 8.152, 7.339], [11.436, 6.026, 4.687], [7.352, 9.307, 9.433], [7.62, 3.107, 2.552], [8.562, 2.07, 7.036], [10.952, 0.011, 0.665], [3.734, 11.466, 4.717], [5.501, 8.613, 2.499], [8.99, 3.796, 9.911], [11.32, 10.809, 5.061], [10.581, 0.404, 9.009], [1.523, 8.597, 2.974], [4.403, 1.236, 1.465], [1.079, 3.86, 7.123], [2.479, 10.764, 7.865], [9.348, 6.383, 8.307], [11.213, 3.582, 1.011]], "W": [[6.733, 5.954, 0.357], [5.734, 5.319, 4.184], [8.186, 10.511, 2.23], [10.051, 7.294, 1.325], [2.855, 4.619, 2.192], [8.402, 7.575, 4.73], [10.558, 2.53, 4.489], [2.592, 10.33, 11.471], [11.583, 8.981, 9.843], [5.843, 1.376, 9.601]]}}, "run_times": ["melt and quench on the learned potential PET-MAD-S 1.6 (with VASP's single points, to correct its pressure), 6 runs (100 to 103 atoms): 9,559 to 16,918 s each on 4 vCPUs (AMD EPYC).", "r²SCAN+rVV10 relaxation in VASP, 6 runs (100 to 103 atoms): 593 to 2,035 s each on 16 vCPUs (AMD EPYC, Intel Xeon).", "r²SCAN response to a field in VASP, 4 runs (100 atoms): 1,675 to 4,280 s each on 16 vCPUs (AMD EPYC, Intel Xeon).", "r²SCAN+rVV10 force constants in VASP, 4 runs (100 atoms): 651 to 1,000 s each on 16 vCPUs (AMD EPYC, Intel Xeon).", "r²SCAN+rVV10 elastic constants in VASP, 6 runs (100 to 103 atoms): 1,123 to 1,516 s each on 16 vCPUs (AMD EPYC).", "HSE06 levels in VASP, 4 runs (100 atoms): 287 to 549 s each on 16 vCPUs (AMD EPYC).", "r²SCAN optical spectrum in VASP, 4 runs (100 atoms): 862 to 1,295 s each on 16 vCPUs (AMD EPYC)."]}